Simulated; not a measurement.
{"formula": "LaNiNpO6", "space_group": "P-31c", "property": "magnetic ground state among collinear orders", "method": {"name": "r²SCAN+U (U = 2.4 eV on Ni and 1 eV on Np)", "program": "dft", "known_error": "On oxides and halides with a U in our tests, it told rightly whether a magnet has a net moment or is an antiferromagnet in 158 of 184, missed measured ordered moments by 0.3 μB on average, and gave an order to 10 of 11 that really have none."}, "notes": ["The moments are spins alone, and a site's is that within a sphere whose radius is about 0.4 of its atom's shortest bond.", "The values with spin–orbit coupling rest on a further run, with no atom moved and the spins started along c. All the others leave it out.", "In our tests on oxides of divalent Mn or Ni, the gap in r²SCAN with a U was mostly too narrow, by up to 1.8 eV.", "With spin–orbit coupling a gap in r²SCAN+U is usually too narrow, so it needn't be nearer the real one than the gap without."], "caution": "Some of these results are doubtful; see the notes after them.", "values": {"magnetic_order": "antiferromagnetic", "kind_of_order_is_decided_in_this_method": false, "net_moment_μB_per_formula_unit": 0.0, "site_moments_μB": {"Ni": [1.67, -1.67], "O": [0.04, -0.04]}, "with_spin_orbit": {"sizes_of_spin_moments_μB": {"Ni": 1.67}}, "without_it_on_the_same_k_points": {"sizes_of_spin_moments_μB": {"Ni": 1.67}}, "list_of_orders": [{"order": "the ground state's order (spins opposed in none of the Ni–Ni pairs at 5.30 Å and all at 6.12 Å)", "energy_meV_per_magnetic_atom": -0.2}, {"order": "spins opposed in none of the Ni–Ni pairs at 5.30 Å and half at 6.12 Å", "energy_meV_per_magnetic_atom": -0.1}, {"order": "parallel spins", "energy_meV_per_magnetic_atom": 0}, {"order": "spins opposed in 2/3 of the Ni–Ni pairs at 5.30 Å and half at 6.12 Å", "energy_meV_per_magnetic_atom": 0.5}]}, "structure": {"cell": {"a": 5.296, "c": 10.607}, "sites": [["La", "2b", 0, 0, 0], ["Ni", "2c", "1/3", "2/3", 0.25], ["Np", "2d", "2/3", "1/3", 0.25], ["O", "12i", 0.008, 0.3641, 0.6432]], "relaxed_in": "r²SCAN+U (U = 2.4 eV on Ni and 1 eV on Np)", "starting_structure": "a calculated one from the Alexandria database"}, "ground_state": {"method": "r²SCAN+U", "program": "dft", "energy_above_hull_meV_per_atom": 59}, "notes_on_the_results": {"notes": ["By their coarse meshes of k-points, the list's energies can be several meV off.", "The lowest orders that were compared lie within 1 meV per magnetic atom of each other, so in this method the crystal would order only below about 10 K, if at all, unless other pairs of spins couple more strongly.", "The magnetic order is undecided, since the lowest states are too close to rank with confidence. One of them has a net moment of 2.0 μB per formula unit, and the values are for another. Spins are parallel out to 5.30 Å, and opposed in all of the Ni–Ni pairs at 6.12 Å and in all at 8.09 Å. The spins form alternating (001) layers, 5.3 Å apart.", "This is the lowest state found from seven collinear starts. The list's distances and energies, per Ni, are from rougher runs with fewer k-points, on the structure relaxed from parallel spins. With the full k-points, and relaxed only where that promised a gain, this state lies 0.2 meV per Ni below parallel spins. Relaxing this order promised next to no gain, so its structure is the one to which the parallel start relaxed. In the rougher runs, an opposed order at +0.5 meV per Ni has a gap in r²SCAN+U that is 0.08 eV wider than parallel spins'. The list leaves out further states, from +0.5 up."]}}